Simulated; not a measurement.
{"formula": "MgNiPtIn", "space_group": "F-43m", "property": "orbital make-up of the electronic states", "method": {"name": "r²SCAN, with Löwdin's projections of the states", "program": "our DFT code", "known_error": "In our tests on 61 crystals, our DFT code and VASP agreed within 0.05 eV on a centre and 1 point on a share nine times in ten, but another choice of orbitals often changes a share by 10 to 60% of itself, and typically moves a centre by 0.1 eV, or by 0.3 for an early metal's d and 0.7 for a metal's p."}, "notes": ["Our DFT code projects the states on free atoms' orbitals, made orthogonal by Löwdin's method, and our own script averages over energy, so counts and shares are approximate.", "A shell's centre is the mean energy of the middle 80% of its filled states, over all its element's atoms, and its marks are the means around their 10% and 90% points. Its count includes its share of the bonds, so a formally empty shell has one too.", "Energies are from the Fermi level, and states are counted down to −12 eV, or −17 for In 5s and In 5p. A shell may have gaps between its marks, so its centre is a mean and needn't be a level. Weight in a distant band can pull a mark far out, and the centre too.", "Densities of states are of both spins, and are converged to about 5%, except beside narrow peaks and in dips. Those at the Fermi level are averaged over about 0.1 eV, so beside a steep edge they take in its tail.", "The rest of the states lies in shells that aren't named, such as most elements' outer s, or in no orbital, as between the atoms. Most metals' empty p shells aren't projected on, so their neighbours' counts and shares take in part of that weight.", "These states are calculated without spin–orbit coupling, which would split In 5p and Pt 5d."], "structure": {"cell": {"a": 6.298}, "sites": [["Mg", "4a", 0, 0, 0], ["Ni", "4c", 0.25, 0.25, 0.25], ["Pt", "4d", 0.75, 0.75, 0.75], ["In", "4b", 0.5, 0.5, 0.5]], "relaxed_in": "r²SCAN", "starting_structure": "a calculated one from the Open Quantum Materials Database"}, "values": {"filled_shells": {"Ni 3d": {"electrons_per_atom": 9.1, "centre_eV": -1.46, "lower_mark_eV": -2.6, "upper_mark_eV": -0.7}, "Pt 5d": {"electrons_per_atom": 9.2, "centre_eV": -3.62, "lower_mark_eV": -5.0, "upper_mark_eV": -1.9}, "In 5s": {"electrons_per_atom": 1.3, "centre_eV": -6.76, "lower_mark_eV": -8.9, "upper_mark_eV": -2.4}, "In 5p": {"electrons_per_atom": 2.7, "centre_eV": -3.76, "lower_mark_eV": -6.6, "upper_mark_eV": -1.0}}, "states_at_the_fermi_level_per_eV_per_atom": 0.48, "mean_states_per_eV_per_atom_in_ranges_from_the_fermi_level": {"−1.5 to 0 eV": 1.24, "−0.3 to 0 eV": 0.6, "0 to 0.3 eV": 0.42, "0 to 1.5 eV": 0.31}, "shares_at_the_fermi_level_percent": {"Ni 3d": 42, "In 5p": 22, "Pt 5d": 16, "In 5s": 4, "the rest": 16}, "states_at_the_fermi_level_per_eV_per_atom_of_its_element": {"Ni 3d": 0.81, "Pt 5d": 0.31, "In 5s": 0.074, "In 5p": 0.43}}, "ground_state": {"method": "r²SCAN", "program": "our DFT code", "energy_above_hull_meV_per_atom": 98, "magnetic_order": "none"}, "notes_on_the_results": {"notes": ["Within 1.5 eV of the Fermi level the density of states, per eV and atom and averaged over about 0.1 eV, is highest (4.80) at −1.35 eV. It stays above half of that from −1.48 to −1.23 eV. Within 1.5 eV of the Fermi level it is lowest (0.23) at the upper end of that range."]}, "run_times": {"this_property": ["Our DFT code, r²SCAN single point with density of states (4 atoms, 10×10×10 k-mesh, 18×18×18 k-mesh for the density of states): 14 s on 4 vCPUs (AMD EPYC)."]}}